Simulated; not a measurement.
{"formula": "C15H12N10O2", "space_group": "P-1", "property": "Bader charges", "method": {"name": "r²SCAN+rVV10, with Bader's analysis of the density", "program": "our DFT code", "known_error": "In our tests on over 100 crystals, our DFT code's and VASP's mean charges of an element differed by 0.01 e in the median, and by about 0.3 e at most, in perchlorates, where our DFT code's match a calculation with all the electrons."}, "notes": ["Sites are numbered by element in the order of the structure's list, and are given only where an element's atoms differ by 0.05 e or more.", "A Bader charge is not an oxidation state: in a salt it's usually smaller, and in an alloy it also counts how the atoms share the space.", "Our own script averages the atoms' charges, and gives any maximum of the density on a bond between two like atoms of a non-metal or metalloid to those atoms.", "The remaining notes are on the crystal's structure and ground state.", "In a crystal of molecules, the gap in r²SCAN+rVV10 was typically 35 to 45% narrower than by G₀W₀ in our tests."], "values": {"mean_charges_e": {"C": 0.7, "H": 0.23, "O": -1.25, "N": -1.08}, "charges_of_unlike_sites_e": {"C1": 0.58, "C2": 1.54, "C3": 0.59, "C4": 0.56, "C5": 0.55, "C6": 0.63, "C7": 1.02, "C8": 1.01, "C9": 0.55, "C10": 0.61, "C11": 0.6, "C12": 0.56, "C13": 0.55, "C14": 0.57, "C15": 0.59, "H1": 0.12, "H2": 0.12, "H3": 0.63, "H4": 0.08, "H5": 0.09, "H6": 0.09, "H7": 0.62, "H8": 0.13, "H9": 0.1, "H10": 0.09, "H11": 0.56, "H12": 0.11, "N1": -1.27, "N2": -1.27, "N3": -0.74, "N4": -0.71, "N5": -1.25, "N6": -0.91, "N7": -1.27, "N8": -0.85, "N9": -1.24, "N10": -1.26}, "mean_basin_volumes_Å3": {"C": 8.8, "H": 5.1, "O": 17.6, "N": 14.5}}, "structure": {"cell": {"a": 6.88, "b": 11.21, "c": 11.796, "alpha": 118.04, "beta": 90.65, "gamma": 107.11}, "sites": [["C", "2i", 0.0661, 0.052, 0.3409], ["C", "2i", 0.1414, 0.2055, 0.5827], ["C", "2i", 0.1923, 0.302, 0.0681], ["C", "2i", 0.197, 0.1106, 0.4586], ["C", "2i", 0.2537, 0.0999, 0.0291], ["C", "2i", 0.2677, 0.292, 0.955], ["C", "2i", 0.2609, 0.3976, 0.9176], ["C", "2i", 0.2525, 0.5136, 0.8121], ["C", "2i", 0.2726, 0.9246, 0.2369], ["C", "2i", 0.2556, 0.559, 0.7147], ["C", "2i", 0.2463, 0.696, 0.7539], ["C", "2i", 0.2712, 0.5217, 0.5091], ["C", "2i", 0.2652, 0.6583, 0.5485], ["C", "2i", 0.3316, 0.0917, 0.9185], ["C", "2i", 0.4114, 0.9917, 0.3536], ["H", "2i", 0.069, 0.9178, 0.6629], ["H", "2i", 0.1351, 0.3882, 0.1276], ["H", "2i", 0.1915, 0.6978, 0.3057], ["H", "2i", 0.2431, 0.0189, 0.0568], ["H", "2i", 0.2339, 0.7647, 0.8538], ["H", "2i", 0.2789, 0.451, 0.4086], ["H", "2i", 0.2556, 0.6084, 0.1714], ["H", "2i", 0.2709, 0.6982, 0.4808], ["H", "2i", 0.298, 0.842, 0.1475], ["H", "2i", 0.3842, 0.0034, 0.8568], ["H", "2i", 0.4498, 0.2821, 0.6815], ["H", "2i", 0.4476, 0.032, 0.6431], ["O", "2i", 0.0325, 0.7864, 0.4115], ["O", "2i", 0.283, 0.6437, 0.2659], ["N", "2i", 0.105, 0.9585, 0.2294], ["N", "2i", 0.187, 0.2069, 0.1059], ["N", "2i", 0.2367, 0.5209, 0.998], ["N", "2i", 0.2302, 0.5924, 0.933], ["N", "2i", 0.2686, 0.4718, 0.5918], ["N", "2i", 0.2735, 0.3891, 0.7983], ["N", "2i", 0.2529, 0.7458, 0.6714], ["N", "2i", 0.2977, 0.2789, 0.6868], ["N", "2i", 0.3424, 0.1884, 0.8815], ["N", "2i", 0.3734, 0.085, 0.4647]], "relaxed_in": "r²SCAN+rVV10", "starting_structure": "a measured one from the Crystallography Open Database"}, "ground_state": {"method": "r²SCAN+rVV10", "program": "our DFT code", "energy_above_hull_meV_per_atom": 284, "magnetic_order": "none"}, "notes_on_the_results": {"notes": ["The remaining notes are on the crystal's structure and ground state.", "Its volume ends 8% smaller than in the measured structure from which it began. The calculation leaves out thermal and zero-point expansion."]}, "run_times": {"this_property": ["Our DFT code, r²SCAN+rVV10 single point with Bader charges (78 atoms, 64 k-points): 74 s on 16 vCPUs (Intel Xeon)."]}}